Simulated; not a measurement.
{"formula": "RuGe", "space_group": "P2_13", "property": "phonon spectrum", "method": {"name": "harmonic phonons by finite displacements in r²SCAN", "program": "The DFT code for the forces and phonopy 4.13 for the dynamical matrices, with our own scripts for the force constants, their interpolation and the sums", "known_error": "In our tests of r²SCAN on insulators without moments, the highest optical frequency at Γ, without any longitudinal shift, was typically 1.3% from the measured one (91 crystals) and the entropy at 298 K 1.2% (62), with nine in ten within about 6 and 4%, but one soft polar mode was 30% too low. Those tests had phonopy's usual interpolation, and not this one, which hasn't been tested against measurement. It's least sure for the softest sound waves, which it can make too stiff or too soft, and so for the displacements, above all in layers, chains or molecules."}, "notes": ["The force constants are from frozen waves at 4 distinct wavevectors, on a superlattice that is at least 9 Å across.", "On a superlattice under 10 Å across the displacements may be off by 5% or more, since it has few of the long waves on which they rest.", "The sums over the modes are given whether or not the crystal survives to each temperature, and leave out anharmonicity and thermal expansion.", "An instability between the calculated wavevectors could be missed, as could a weak one to a uniform strain.", "The Debye temperature is that of a Debye spectrum with the same mean frequency, and can lie far from the usual one, which rests on the sound waves.", "The remaining notes are on the crystal's structure and ground state.", "In an intermetallic compound, boride, carbide or silicide of a transition metal, the gap in r²SCAN can be too wide as well as too narrow."], "caution": "Some of these results are doubtful; see the notes after them.", "structure": {"cell": {"a": 4.854}, "sites": [["Ru", "4a", 0.3727, 0.3727, 0.3727], ["Ge", "4a", 0.6639, 0.6639, 0.6639]], "relaxed_in": "r²SCAN", "starting_structure": "a calculated one from the Materials Project"}, "values": {"has_imaginary_modes": false, "highest_frequency_cm-1": 314, "optical_frequencies_at_gamma_cm-1": [120, 120, 138, 138, 138, 158, 188, 188, 188, 224, 224, 224, 228, 228, 246, 248, 248, 248, 298, 298, 298], "frequencies_at_zone_boundary_cm-1": {"X": [96, 96, 106, 106, 140, 140, 151, 151, 156, 156, 181, 181, 192, 192, 222, 222, 238, 238, 244, 244, 286, 286, 314, 314], "M": [96, 96, 109, 109, 136, 136, 144, 144, 165, 165, 187, 187, 211, 211, 215, 215, 220, 220, 241, 241, 293, 293, 309, 309], "R": [104, 104, 104, 104, 126, 126, 126, 126, 195, 195, 195, 195, 204, 204, 204, 204, 244, 244, 244, 244, 295, 295, 295, 295]}, "dispersion_cm-1": {"(ζ, 0, 0)": {"ζ = 0": [0, 0, 0, 120, 120, 138, 138, 138, 158, 188, 188, 188, 224, 224, 224, 228, 228, 246, 248, 248, 248, 298, 298, 298], "ζ = 1/8*": [29, 29, 43, 120, 123, 137, 139, 139, 158, 184, 185, 186, 222, 224, 224, 226, 231, 239, 243, 249, 259, 296, 300, 302], "ζ = 1/4*": [55, 58, 80, 120, 129, 136, 143, 145, 160, 176, 177, 181, 210, 219, 219, 229, 236, 238, 240, 245, 270, 294, 305, 308], "ζ = 3/8*": [78, 84, 102, 120, 127, 143, 146, 149, 160, 166, 175, 176, 194, 208, 219, 228, 237, 238, 243, 243, 279, 291, 311, 312], "ζ = 1/2": [96, 96, 106, 106, 140, 140, 151, 151, 156, 156, 181, 181, 192, 192, 222, 222, 238, 238, 244, 244, 286, 286, 314, 314]}, "(ζ, ζ, 0)": {"ζ = 0": [0, 0, 0, 120, 120, 138, 138, 138, 158, 188, 188, 188, 224, 224, 224, 228, 228, 246, 248, 248, 248, 298, 298, 298], "ζ = 1/8*": [30, 41, 65, 121, 124, 138, 140, 142, 158, 180, 183, 184, 219, 223, 224, 227, 229, 235, 241, 250, 263, 296, 302, 303], "ζ = 1/4*": [57, 77, 114, 120, 130, 136, 144, 155, 161, 169, 170, 175, 205, 217, 222, 225, 228, 235, 239, 247, 276, 296, 306, 309], "ζ = 3/8*": [80, 102, 108, 120, 129, 140, 143, 153, 159, 166, 176, 191, 196, 214, 216, 218, 223, 228, 240, 244, 288, 295, 309, 311], "ζ = 1/2": [96, 96, 109, 109, 136, 136, 144, 144, 165, 165, 187, 187, 211, 211, 215, 215, 220, 220, 241, 241, 293, 293, 309, 309]}, "(ζ, ζ, ζ)": {"ζ = 0": [0, 0, 0, 120, 120, 138, 138, 138, 158, 188, 188, 188, 224, 224, 224, 228, 228, 246, 248, 248, 248, 298, 298, 298], "ζ = 1/8*": [41, 41, 81, 121, 125, 138, 142, 143, 159, 175, 179, 183, 219, 221, 222, 229, 230, 231, 242, 251, 265, 296, 303, 304], "ζ = 1/4*": [73, 76, 117, 124, 129, 136, 152, 152, 158, 169, 171, 182, 205, 211, 215, 225, 226, 237, 242, 247, 280, 295, 307, 308], "ζ = 3/8*": [94, 98, 109, 109, 125, 128, 136, 141, 176, 184, 187, 195, 205, 207, 213, 215, 226, 242, 243, 246, 289, 292, 303, 304], "ζ = 1/2": [104, 104, 104, 104, 126, 126, 126, 126, 195, 195, 195, 195, 204, 204, 204, 204, 244, 244, 244, 244, 295, 295, 295, 295]}}, "density_of_states": {"bin_width_cm-1": 20, "percent_of_modes": [0, 0, 1, 2, 5, 6, 11, 10, 10, 7, 11, 13, 8, 1, 7, 8]}, "mean_frequency_cm-1": 193, "mean_frequency_by_element_cm-1": {"Ru": 189, "Ge": 197}, "debye_temperature_of_the_mean_frequency_K": 370, "widest_gap_cm-1": 0, "zero_point_energy_meV_per_atom": 35.9, "vibrational_free_energy_meV_per_atom": {"50 K": 36, "100 K": 33, "200 K": 18, "298 K": -8, "600 K": -129, "1000 K": -348}, "vibrational_entropy_J_per_K_mol_atoms": {"50 K": 1.9, "100 K": 8.2, "200 K": 20.6, "298 K": 29.4, "600 K": 46.1, "1000 K": 58.7}, "isochoric_heat_capacity_J_per_K_mol_atoms": {"50 K": 4.9, "100 K": 13.9, "200 K": 21.0, "298 K": 23.1, "600 K": 24.5, "1000 K": 24.8}, "isochoric_specific_heat_at_298_K_J_per_g_K": 0.265, "mean_on_site_force_constant_N_per_m": {"Ru": 237, "Ge": 187}, "rms_displacement_along_one_axis_at_298_K_Å": {"Ru": 0.06, "Ge": 0.068}, "rms_displacement_along_one_axis_at_0_K_Å": {"Ru": 0.032, "Ge": 0.037}}, "ground_state": {"method": "r²SCAN", "program": "dft", "energy_above_hull_meV_per_atom": 7, "magnetic_order": "none"}, "notes_on_the_results": {"notes": ["For the interpolation, each force constant is shared among its pair's periodic images, with weights that fall as the seventh power of their distance, and the shares are then adjusted to meet Born and Huang's conditions of rotational invariance and zero stress. That leaves the modes at the superlattice's own wavevectors as they were calculated.", "With so small a gap the electrons are smeared by 0.15 eV, as a metal's are, which can put some of them across it.", "The band gap in r²SCAN is too small for Born charges, so the LO–TO splitting is left out near Γ, and the top of each band of modes may be too low. So may the highest frequency, and any gap between the bands may be too wide or not be real.", "The zone's boundary is listed only where a wave doubles the cell. The softest mode there has 52% of its kinetic energy on Ru and 48% on Ge, and moves the atoms mostly across the wavevector. Ge moves furthest.", "The spectrum has no gap wider than 6 cm⁻¹.", "The dispersion's lines are in the reciprocal axes of the conventional cell, and run from Γ up to the wave that doubles the primitive cell. A point with * is interpolated, which is least sure for the lowest branches, and can make a real mode imaginary, or an imaginary one real. On a superlattice under 10 Å across, a low mode with * can be off by half or more, as one was in our test of HfVGe. Without the LO–TO splitting, its longitudinal modes may be too low at ζ = 0, and any interpolated point is less sure.", "The remaining notes are on the crystal's structure and ground state.", "Learned potentials relaxed some other structures of this formula and put them higher, and DFT didn't calculate them, so one may still be lower."]}, "run_times": {"this_property": ["r²SCAN single point (8 atoms, 864 k-points): 15 s on 4 vCPUs (AMD EPYC).", "r²SCAN single point, 21 runs: from 18 s (8 atoms, 864 k-points) to 59 s (16 atoms, 432 k-points) on 16 vCPUs (AMD EPYC), summing to 14 min.", "phonopy, phonon spectrum and thermal properties from given force constants (8 atoms): 2 s on 4 vCPUs (AMD EPYC).", "phonopy, phonon spectrum and thermal properties from given force constants (8 atoms): 1 s on 1 vCPU (Intel Xeon).", "phonopy, phonon density of states from given force constants (8 atoms): 1 s on 1 vCPU (Intel Xeon).", "phonopy, phonon dispersion from given force constants (8 atoms): 1 s on 1 vCPU (Intel Xeon).", "Together these used 3.9 vCPU-hours."]}}